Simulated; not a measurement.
{"formula": "Ti2I5Br", "space_group": "Amm2", "property": "orbital make-up of the electronic states", "method": {"name": "r²SCAN+U+rVV10 (U = 1.4 eV on Ti), with Löwdin's projections of the states", "program": "our DFT code", "known_error": "In our tests on eleven compounds of Cr to Ni, VASP's U, which acts on other orbitals than our DFT code's, gave the d states 1 to 9 points more of the valence edge, in one made the lowest empty state another band's, and moved the d states' centre up by up to 0.4 eV and the anion's p down by up to 0.6 in the five where those were compared, while another choice of orbitals often changes a share by 10 to 60% of itself."}, "notes": ["Our DFT code projects the states on free atoms' orbitals, made orthogonal by Löwdin's method, and our own script averages over energy, so counts and shares are approximate.", "A shell's centre is the mean energy of the middle 80% of its filled states, over all its element's atoms, and its marks are the means around their 10% and 90% points. Its count includes its share of the bonds, so a formally empty shell has one too.", "Energies are from the valence-band top, and states are counted down to −17 eV. A shell may have gaps between its marks, so its centre is a mean and needn't be a level. Weight in a distant band can pull a mark far out, and the centre too.", "The U lowers the filled states of the shell that it acts on and raises the empty ones, so these figures depend on its size.", "The shares of the highest filled and the lowest empty state are means over any states that are degenerate with them. Those within 0.3 eV can differ, since a flatter band nearby can outweigh that state.", "The rest of the states lies in shells that aren't named, such as most elements' outer s, or in no orbital, as between the atoms. Most metals' empty p shells aren't projected on, so their neighbours' counts and shares take in part of that weight.", "These states are calculated without spin–orbit coupling, which would split Br 4p and I 5p.", "The remaining notes are on the crystal's structure and ground state.", "In our tests on five chlorides and bromides, the gap in r²SCAN with a U was up to 1.5 eV too narrow.", "r²SCAN+U+rVV10 can choose the wrong magnetic order, or give one to a crystal that really has none.", "A U can give moments to a compound with one d electron that really has none, as it does the metal SrVO₃, and VO₂, whose ions really pair."], "caution": "The crystal's structure or ground state is in some doubt; see the notes after the results.", "structure": {"cell": {"a": 6.628, "b": 12.375, "c": 7.025}, "sites": [["Ti", "4c", 0.2586, 0, 0], ["I", "2a", 0, 0, 0.3177], ["I", "4d", 0, 0.1556, 0.833], ["I", "4e", 0.5, 0.1605, 0.1672], ["Br", "2b", 0.5, 0, 0.7091]], "relaxed_in": "r²SCAN+U+rVV10 (U = 1.4 eV on Ti)", "starting_structure": "a calculated one from the Open Quantum Materials Database"}, "values": {"filled_shells": {"Ti 3d": {"electrons_per_atom": 2.6, "centre_eV": -1.95, "lower_mark_eV": -5.0, "upper_mark_eV": -0.2}, "I 5p": {"electrons_per_atom": 5.3, "centre_eV": -2.07, "lower_mark_eV": -3.6, "upper_mark_eV": -0.7}, "Br 4p": {"electrons_per_atom": 5.4, "centre_eV": -3.14, "lower_mark_eV": -4.2, "upper_mark_eV": -1.5}}, "shares_within_0.3_eV_of_the_valence_band_top_percent": {"Ti 3d": 67, "I 5p": 30, "Br 4p": 3, "the rest": 1}, "shares_within_0.3_eV_of_the_conduction_band_bottom_percent": {"Ti 3d": 85, "I 5p": 11, "Br 4p": 2, "the rest": 2}, "shares_of_the_highest_filled_state_percent": {"Ti 3d": 71, "I 5p": 26, "Br 4p": 2, "the rest": 1}, "shares_of_the_lowest_empty_state_percent": {"Ti 3d": 85, "I 5p": 12, "Br 4p": 1, "the rest": 3}}, "ground_state": {"method": "r²SCAN+U+rVV10", "program": "our DFT code", "energy_above_hull_meV_per_atom": 26, "magnetic_order": "antiferromagnetic"}, "notes_on_the_results": {"notes": ["The remaining notes are on the crystal's structure and ground state.", "The electrons with a U may settle in several states, and this is the lowest that a search found in this cell."]}, "run_times": {"this_property": ["Our DFT code, r²SCAN+U+rVV10 single point with density of states (16 atoms, 48 k-points, 405-point k-mesh for the density of states, spin-polarised): 7.0 min on 16 vCPUs (Intel Xeon)."]}}